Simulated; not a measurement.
{"formula": "CaAu3Ga2", "space_group": "C2/m", "property": "Mössbauer parameters", "of": {"nucleus": "197Au"}, "method": {"name": "r²SCAN", "program": "dft", "known_error": "Those of linear gold(I) were 11 to 38% too small, and those of square-planar gold(III) up to 1.9 mm/s off, most of all where the measured one is near zero."}, "notes": ["Spin–orbit coupling is left out, which can move the gradients at and beside Au. In our tests it moved some heavy elements' by next to nothing, and Bi's in Bi₂Se₃ by over half.", "The line was fitted to shifts from −1.47 to +2.45 mm/s, so one outside that range may be further off."], "values": {"sites": {"Au1": {"isomer_shift_mm_per_s": null, "quadrupole_splitting_mm_per_s": 1.61, "Vzz_1e21_V_per_m2": 14.0, "asymmetry": 0.73, "Vzz_axis": "along b"}, "Au2": {"isomer_shift_mm_per_s": null, "quadrupole_splitting_mm_per_s": 1.41, "Vzz_1e21_V_per_m2": 13.1, "asymmetry": 0.35, "Vzz_axis": "at 82° to its shortest bond (to Ga)"}, "Au3": {"isomer_shift_mm_per_s": null, "quadrupole_splitting_mm_per_s": -1.19, "Vzz_1e21_V_per_m2": -10.8, "asymmetry": 0.45, "Vzz_axis": "at 32° to its shortest bond (to Ga)"}, "Au4": {"isomer_shift_mm_per_s": null, "quadrupole_splitting_mm_per_s": -2.24, "Vzz_1e21_V_per_m2": -19.2, "asymmetry": 0.8, "Vzz_axis": "towards a neighbouring Au"}, "Au5": {"isomer_shift_mm_per_s": null, "quadrupole_splitting_mm_per_s": -1.79, "Vzz_1e21_V_per_m2": -16.3, "asymmetry": 0.47, "Vzz_axis": "towards a neighbouring Au"}}}, "structure": {"cell": {"a": 17.074, "b": 4.221, "c": 10.336, "beta": 107.08}, "sites": [["Ca", "2a", 0, 0, 0], ["Ca", "4i", 0.1541, 0, 0.6958], ["Au", "2d", 0, 0.5, 0.5], ["Au", "4i", 0.044, 0, 0.3174], ["Au", "4i", 0.2218, 0, 0.3869], ["Au", "4i", 0.3292, 0, 0.0475], ["Au", "4i", 0.3813, 0, 0.8155], ["Ga", "4i", 0.2028, 0, 0.1287], ["Ga", "4i", 0.3628, 0, 0.5505], ["Ga", "4i", 0.4645, 0, 0.2286]], "relaxed_in": "r²SCAN", "starting_structure": "a calculated one from the Alexandria database"}, "ground_state": {"method": "r²SCAN", "program": "dft", "energy_above_hull_meV_per_atom": 22, "magnetic_order": "none"}, "notes_on_the_results": {"notes": ["The parameters are for atoms at rest. Velocities are for the γ ray of 77.3 keV. The splitting has the sign of eQVzz, for the ground level's tabulated quadrupole moment Q of +547 mb (Stone, IAEA, INDC(NDS)-0833, 2021). A site's number counts its element's sites in the structure's order.", "At Au1 the isomer shift comes out as +3.01 mm/s.", "At Au2 the isomer shift comes out as +2.91 mm/s.", "At Au3 the isomer shift comes out as +3.08 mm/s.", "At Au4 the isomer shift comes out as +3.43 mm/s.", "At Au5 the isomer shift comes out as +2.78 mm/s.", "By Löwdin's projections in the DFT code, Au1's d orbitals hold 9.63 electrons, and dxy + dx²−y² − (dxz + dyz)/2 − dz² is −0.12, with z along the axis of Vzz; Au4's d orbitals hold 9.61 electrons, and dxy + dx²−y² − (dxz + dyz)/2 − dz² is +0.03, with z along the axis of Vzz; Au5's d orbitals hold 9.63 electrons, and dxy + dx²−y² − (dxz + dyz)/2 − dz² is +0.05, with z along the axis of Vzz. These counts move charge from anions to cations, so they compare only between sites with like neighbours, and to about 0.03 electron. A positive imbalance makes Vzz more positive, but uneven p orbitals, which aren't counted, often outweigh it.", "The isomer shift is against a source in Pt, from the density at the nucleus by a straight line that is fitted to the measured shifts of 12 sites. It misses those by nearly a fifth of their range, so the shift isn't given as a value."]}, "run_times": {"this_property": ["r²SCAN single point with electric field gradients (18 atoms, 540 k-points): 2.9 min on 16 vCPUs (Intel Xeon).", "r²SCAN single point with electric field gradients on a coarser k-mesh as a check (18 atoms, 288 k-points): 2.9 min on 4 vCPUs (Intel Xeon).", "r²SCAN single point (18 atoms, 288 k-points): 39 s on 16 vCPUs (AMD EPYC).", "Together these used 69 vCPU-minutes."]}}